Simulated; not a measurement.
{"formula": "La2Pt4InAl3", "space_group": "P-4m2", "property": "Bader charges", "method": {"name": "r²SCAN, with Bader's analysis of the density", "program": "our DFT code", "known_error": "In our tests on over 100 crystals, our DFT code's and VASP's mean charges of an element differed by 0.01 e in the median, and by about 0.3 e at most, in perchlorates, where our DFT code's match a calculation with all the electrons."}, "notes": ["Sites are numbered by element in the order of the structure's list, and are given only where an element's atoms differ by 0.05 e or more.", "A Bader charge is not an oxidation state: in a salt it's usually smaller, and in an alloy it also counts how the atoms share the space.", "Our own script averages the atoms' charges, and gives any maximum of the density on a bond between two like atoms of a non-metal or metalloid to those atoms.", "Electrons between the atoms, as in an electride, count as an atom's unless the density has a maximum there.", "The values leave out spin–orbit coupling."], "structure": {"cell": {"a": 4.42, "c": 10.39}, "sites": [["La", "2g", 0, 0.5, 0.2444], ["Pt", "1a", 0, 0, 0], ["Pt", "1b", 0.5, 0.5, 0], ["Pt", "2g", 0, 0.5, 0.6455], ["In", "1c", 0.5, 0.5, 0.5], ["Al", "1d", 0, 0, 0.5], ["Al", "2g", 0, 0.5, 0.8823]], "relaxed_in": "r²SCAN", "starting_structure": "a calculated one from the Alexandria database"}, "values": {"mean_charges_e": {"La": 1.66, "Pt": -2.24, "In": 0.38, "Al": 1.76}, "charges_of_unlike_sites_e": {"Pt1": -2.0, "Pt2": -2.0, "Pt3": -2.49, "Al1": 1.46, "Al2": 1.91}, "mean_basin_volumes_Å3": {"La": 21.4, "Pt": 29.5, "In": 18.5, "Al": 7.8}}, "ground_state": {"method": "r²SCAN", "program": "our DFT code", "energy_above_hull_meV_per_atom": 36, "magnetic_order": "none"}, "run_times": {"this_property": ["Our DFT code, r²SCAN single point with Bader charges (10 atoms, 432 k-points): 46 s on 4 vCPUs (AMD EPYC)."]}}